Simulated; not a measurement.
{"property": "adsorption energy", "adsorbate": "SiH3(NiPr2)", "adsorbate_name": "(diisopropylamino)silane", "adsorbate_formula": "C6H17NSi", "surface": "bare amorphous InGaZnO₄", "series": ["Adsorption of the monoaminosilanes on bare amorphous InGaZnO₄, changing the amino group"], "definition": "The energy of the slab with one adsorbate, less those of the relaxed clean slab and the free adsorbate, so that a negative one means binding. It has no zero-point, thermal or spin–orbit term.", "method": "Plane-wave PAW DFT, with a dipole correction and Gaussian smearing of 0.01 eV, extrapolated to none. r²SCAN+rVV10 relaxed the slabs at a cutoff of 570 eV with the Γ point. rev-vdW-DF2, RPBE-D3, HSE06-D3 and ωB97M-V are self-consistent single points on those structures, at 510 eV (570 for ωB97M-V). D3 is the dftd3 library's, with zero damping for RPBE and Becke–Johnson damping for HSE06. The free adsorbate is in a box, at Γ, relaxed from a conformer that the learned potential OrbMol chose. The DFT code's cutoffs are the middle of a smooth edge, and its single points have its search for lower electronic states. The slab's runs have no spin, and that with the adsorbate was tested for a magnetic state.", "slab": "The slab was cut from a glass that the learned potential PET-MAD-S 1.6 quenched from the melt, and that r²SCAN+rVV10 relaxed to zero stress. Its lower part is held, and carries three split water molecules. That potential placed the water, and annealed the slab, and r²SCAN+rVV10 then chose among several forms. Its cell has 51 O, 12 Zn, 12 In, 12 Ga and 6 H, and one adsorbate on one side, which is 0.86 per nm².", "search": "The learned potential PET-MAD with D3 and another learned potential proposed poses from 240 starts and 48 further moves. DFT took a few steps in 13 trials, and went on to relax 6. The search was for the whole molecule, and didn't look for its reactions, whose products may lie much lower. Starts were put in contact, so a barrier may lie between the gas and a structure here.", "known_errors": "Against 25 measured energies of small molecules on bare MgO, TiO₂ and ZnO, r²SCAN+rVV10 passed our check. It missed them by 0.12 eV on average (20% of their mean), always binding too strongly, and changes between like cases by 0.08 eV (23%). The other methods' errors in the energies were 9% in rev-vdW-DF2, 17% in RPBE-D3, 24% in HSE06-D3 and 19% in ωB97M-V. None of those adsorbates had Si, so this case counts as unchecked. In 76 adsorptions of molecules on silicon and, less often, its oxide and nitride, mostly weak ones, the mean differences from our values corrected to CCSD(T) were 8% (0.05 eV) for r²SCAN+rVV10, 10% for rev-vdW-DF2, 12% for ωB97M-V, 15% for RPBE-D3 and 17% for HSE06-D3. In 70 random cases, two searches that were at least as thorough as this one differed by over 0.05 eV in five (by up to 1.2 eV, or about 50%), and in a sixth only one of them found a minimum with the molecule whole. So a lower structure is missed in a few per cent or more. In 25 cases, 1.3 to 2 times the area moved the energy by 0.02 eV on average (1%), and 0.19 at most. In 27 cases on nine crystalline faces, a slab half as thick again moved it by 0.01 eV on average (1%) and 0.08 at most, but on rutile TiO₂(110) the thickness moved it by up to 0.3 eV (12%). ", "notes": ["This is one patch of 1.2 nm² of one glass, whose sites differ from each other and from other patches'."], "doubts": ["Some of these results are doubtful; see the notes after them."], "adsorption_energy_eV": {"r²SCAN+rVV10": -1.79, "rev-vdW-DF2": -1.39, "RPBE-D3": -1.37, "HSE06-D3": -1.81, "ωB97M-V": -1.72}, "agreement": "The 5 functionals agree on the sign. They span 0.44 eV, or 25% of r²SCAN+rVV10's value.", "lower_product_from_another_start": {"about": "So in r²SCAN+rVV10 the whole adsorbate is at best metastable. The barrier to this wasn't calculated and may be high, and other products may lie lower.", "binding": "It is split into C6H16NSi (bonded to the surface's Ga and O) and H (bonded to the surface's Zn). Within the adsorbate 1 Si–H bond opened. Within the slab 1 Ga–O bond opened.", "energy_from_the_same_zero_eV": {"r²SCAN+rVV10": -3.06, "rev-vdW-DF2": -2.62, "RPBE-D3": -2.54, "HSE06-D3": -3.01, "ωB97M-V": -3.16}}, "in_r²SCAN+rVV10": {"geometry": {"about": "A bond here is a distance within 0.4 Å of the sum of two covalent radii, or 0.3 Å with H.", "binding": "Its Si is bonded to 1 O of the surface; its N is bonded to 1 In of the surface; 1 of its H is bonded to 1 Zn of the surface. Within the slab 2 In–O bonds opened and 1 In–O and 1 Zn–O bonds formed.", "bonds_to_the_surface": {"adsorbate Si (which had bonds to 3 H and 1 N) to surface O (which had bonds to 2 In and 1 Zn)": {"ang": [1.67], "bond_index_ICOBI": [0.75]}, "adsorbate N (which had bonds to 2 C and 1 Si) to surface In (which had bonds to 4 O)": {"ang": [2.21], "bond_index_ICOBI": [0.52]}, "adsorbate H (which had bonds to 1 Si) to surface Zn (which had bonds to 3 O)": {"ang": [1.62], "bond_index_ICOBI": [0.24]}}, "height_of_its_lowest_Si_over_the_outermost_O_ang": 2.46, "its_most_changed_bonds_free_and_adsorbed_ang": {"Si–H": [[1.495, 1.768], [1.485, 1.478], [1.484, 1.478]], "Si–N": [[1.715, 1.954]], "C–N": [[1.469, 1.511], [1.471, 1.497]]}, "angles_free_and_adsorbed_deg": {"at its bonded N": [[117.0, 118.6, 122.6], [111.2, 113.3, 119.2]]}, "largest_move_in_the_slab_but_for_H_ang": {"O": 2.06}, "shortest_distance_to_its_periodic_images_ang": 5.09}, "parts_of_the_energy_eV": {"straining_the_slab": 2.05, "straining_the_adsorbate": 3.79, "between_its_periodic_images_without_the_slab": -0.01, "joining_the_two_in_those_shapes": -7.62}, "rVV10's_term_within_the_whole_eV": -0.5, "bader_charges_e": {"net_on_the_adsorbate's_atoms": 0.46, "at_its_closest_bonds_before_and_after": {"adsorbate Si (which had bonds to 3 H and 1 N)": [2.9, 2.97], "surface O (which had bonds to 2 In and 1 Zn)": [-1.28, -1.5], "adsorbate N (which had bonds to 2 C and 1 Si)": [-1.54, -1.34], "surface In (which had bonds to 4 O)": [1.84, 1.81]}}, "dipole_of_the_free_adsorbate_debye": 1.41, "shift_of_the_vacuum_level_on_adsorption_eV": -1.42, "other_relaxed_structures": [{"binding": "Its Si is bonded to 1 O of the surface; its N is bonded to 1 Zn of the surface.", "closest_bonds": ["adsorbate Si (which had bonds to 3 H and 1 N) to surface O (which had bonds to 1 Ga and 1 In), 1.84 Å", "adsorbate N (which had bonds to 2 C and 1 Si) to surface Zn (which had bonds to 3 O), 2.07 Å"], "energy_from_the_same_zero_eV": -1.75}], "structure": {"about": "In Å, from the slab's nearest atom, with z along the outward normal.", "cell_ang": [[10.829, 0.0, 0.0], [0.318, 10.751, 0.0], [0.0, 0.0, 32.0]], "adsorbate": ["Si 2.00 0.87 2.04", "H 0.77 -0.23 1.40", "H 0.91 1.86 2.14", "H 2.15 -0.22 3.04", "C 4.26 0.70 4.75", "C 4.49 1.34 3.39", "C 5.75 2.19 3.43", "N 3.29 2.09 2.86", "C 2.80 3.15 3.80", "C 2.36 4.38 3.02", "C 1.67 2.70 4.73", "H 4.18 1.45 5.54", "H 3.37 0.07 4.78", "H 5.12 0.07 4.99", "H 4.65 0.53 2.66", "H 5.67 2.99 4.17", "H 6.00 2.64 2.47", "H 6.60 1.56 3.73", "H 3.65 3.44 4.41", "H 1.53 4.14 2.34", "H 3.19 4.82 2.45", "H 2.00 5.17 3.68", "H 1.89 1.74 5.20", "H 1.54 3.44 5.52", "H 0.72 2.61 4.20"], "nearest_atoms_of_the_slab": ["Zn 0.00 0.00 0.00", "O 2.92 0.84 0.65", "In 3.79 2.79 0.83", "O 5.55 3.63 0.52", "O 1.36 -1.24 -0.98", "Ga 1.69 5.18 -0.24", "O 2.31 3.48 -0.41", "O 0.04 1.79 -0.72", "O 1.39 6.72 0.84", "O -0.20 4.94 -0.03", "O -1.92 -0.15 -0.41", "Zn 3.25 -0.46 -0.75", "Zn 2.33 -2.91 -0.16", "Ga 6.42 3.40 -1.02", "Ga -0.85 3.42 -0.84", "O 4.05 -2.06 -0.05", "Ga -0.43 6.80 0.43", "Ga -2.31 -1.91 -0.15", "O 2.94 6.15 -1.17", "In 1.52 2.20 -2.15"]}}, "orbital_levels_from_the_vacuum_eV": {"about": "A thin slab's edges differ from a thick crystal's, and may be those of either face. An empty level within 1.2 eV of the vacuum is left out.", "r²SCAN+rVV10": {"clean_slab_over_the_whole_zone": {"highest_filled": -7.22, "lowest_empty": -5.28}, "free_adsorbate": {"highest_filled": -5.15}, "with_the_adsorbate_on_the_mesh": {"highest_filled": -5.67, "lowest_empty": -3.81, "shares_of_those_on_the_adsorbate": [0.09, 0.02]}}, "HSE06": {"clean_slab_over_the_whole_zone": {"highest_filled": -8.01, "lowest_empty": -4.99}, "free_adsorbate": {"highest_filled": -5.83}, "with_the_adsorbate_on_the_mesh": {"highest_filled": -6.4, "lowest_empty": -3.54, "shares_of_those_on_the_adsorbate": [0.62, 0.02]}}}, "notes_on_the_results": {"doubts": ["It counts as whole, but has 1 Si–H bond stretched by over 18%, and so has gone part of the way to a reaction."]}, "runs_below": "They are those on the slab with its adsorbate, and any that ran out of memory. The references' had like inputs, and are left out with their warnings. The first steps were stopped after six on purpose, which the DFT code can call a failure.", "run_times": ["relaxations with a learned potential, and not DFT (118 atoms): 49 s on one shared H100.", "search for poses with the learned potential PET-MAD-S 1.6.0 and D3 (118 atoms): 1,185 s on 16 vCPUs (Intel Xeon).", "r²SCAN+rVV10 first steps from several poses in the DFT code, 4 runs (118 atoms): 178 to 356 s each on 8 vCPUs (AMD EPYC, Intel Xeon).", "r²SCAN+rVV10 relaxation, 6 runs (118 atoms): 117 to 358 s each on 8 vCPUs (AMD EPYC, Intel Xeon).", "r²SCAN+rVV10 single point, 3 runs (118 atoms): 100 to 173 s each on 8 vCPUs (AMD EPYC).", "rev-vdW-DF2 and RPBE single points, 2 runs (118 atoms): 39 to 48 s each on 8 vCPUs (AMD EPYC).", "HSE06 single point, 2 runs (118 atoms): 284 to 1,027 s each on 8 vCPUs (AMD EPYC, Intel Xeon).", "run in the DFT code that needed more memory, 2 runs: 361 to 1,132 s each on 8 vCPUs (AMD EPYC, Intel Xeon).", "ωB97M-V single point, 2 runs (118 atoms): 661 to 1,324 s each on 16 vCPUs (Intel Xeon)."]}